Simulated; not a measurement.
{"formula": "KInAs", "space_group": "C2/m", "property": "band gap", "method": {"name": "HSE06, without phonons or spin–orbit coupling, but for the values that name the coupling", "program": "dft", "known_error": "In our tests on 27 semiconductors to which it gave under 1 eV, HSE06 missed the measured gap by 0.2 eV on average."}, "notes": ["HSE06's band edges were sought on its k-mesh, at points where the ground state's bands lie at or near their edges, and where its own levels pointed to a narrower gap. So a place that symmetry doesn't fix is usually taken from those bands, and is only rough.", "Coordinates of k are in the reciprocal axes of the conventional cell."], "values": {"band_gap_eV": 0.91, "gap_type": "indirect", "valence_top_at": "zone-boundary point k = (1, 0, 0)", "conduction_bottom_at": "near k = (0.6, 0, −0.17)", "least_direct_gap_eV": 1.19, "least_direct_gap_at": "near k = (0.72, 0, −0.16)", "band_gap_with_spin_orbit_eV": 0.9}, "structure": {"cell": {"a": 11.109, "b": 4.319, "c": 7.769, "beta": 100.84}, "sites": [["K", "4i", 0.1195, 0, 0.3295], ["In", "4i", 0.3794, 0, 0.0493], ["As", "4i", 0.181, 0, 0.7727]], "relaxed_in": "r²SCAN+rVV10", "starting_structure": "a calculated one from the Alexandria database"}, "ground_state": {"method": "r²SCAN+rVV10", "program": "dft", "energy_above_hull_meV_per_atom": 0, "band_gap_eV": 0.68, "magnetic_order": "none"}, "notes_on_the_results": {"notes": ["At their nearest, the two edges' k-points lie 0.29 Å⁻¹ apart.", "The gap with spin–orbit coupling is HSE06's, less the 0.01 eV that the coupling takes from the gap in r²SCAN on this structure."]}, "run_times": {"this_property": ["HSE06 single point with band energies (6 atoms, 100 k-points, bands at 7 k-points): 16 s on 16 vCPUs (AMD EPYC).", "r²SCAN single point, 2 runs (6 atoms): 6 s (60 k-points) and 14 s (200 k-points) on 4 vCPUs.", "r²SCAN single point with band energies (6 atoms, 128 k-points, bands at 237 k-points): 6 s on 16 vCPUs (AMD EPYC).", "r²SCAN single point with band energies, 2 runs (6 atoms, 128 k-points): 9 s (bands at 22 k-points) and 10 s (bands at 62 k-points) on 4 vCPUs (AMD EPYC).", "r²SCAN+SOC single point with band energies (6 atoms, 100 k-points, with a search for the band edges over many further k-points): 14 s on 16 vCPUs (AMD EPYC).", "Together these used 12 vCPU-minutes.", "Of these, the runs added for a study of the band edges with spin–orbit coupling (methods run: r²SCAN, r²SCAN+SOC) used 7.9 vCPU-minutes.", "A calculation may also rest on runs that weren't added for it."]}}